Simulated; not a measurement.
{"formula": "CaInIrO6", "space_group": "P-31c", "property": "orbital make-up of the electronic states", "method": {"name": "r²SCAN, with Löwdin's projections of the states", "program": "our DFT code", "known_error": "In our tests on 61 crystals, our DFT code and VASP agreed within 0.05 eV on a centre and 1 point on a share nine times in ten, but another choice of orbitals often changes a share by 10 to 60% of itself, and typically moves a centre by 0.1 eV, or by 0.3 for an early metal's d and 0.7 for a metal's p."}, "notes": ["Our DFT code projects the states on free atoms' orbitals, made orthogonal by Löwdin's method, and our own script averages over energy, so counts and shares are approximate.", "A shell's centre is the mean energy of the middle 80% of its filled states, over all its element's atoms, and its marks are the means around their 10% and 90% points. Its count includes its share of the bonds, so a formally empty shell has one too.", "What a shell has below the lowest energy that is counted, as in the 2s bands of N, O and F, is left out, so its count can be short.", "Energies are from the Fermi level, and states are counted down to −12 eV, or −17 for In 5s. A shell may have gaps between its marks, so its centre is a mean and needn't be a level. Weight in a distant band can pull a mark far out, and the centre too.", "Densities of states are of both spins, and are converged to about 5%, except beside narrow peaks and in dips. Those at the Fermi level are averaged over about 0.1 eV, so beside a steep edge they take in its tail.", "The rest of the states lies in shells that aren't named, such as most elements' outer s, or in no orbital, as between the atoms. Most metals' empty p shells aren't projected on, so their neighbours' counts and shares take in part of that weight.", "The empty d shell of Ca is projected on for the shares, and not for the counts.", "The d shell of Ca is wide enough to take in part of the neighbours' states, so its weight at the Fermi level can be too high.", "These states are calculated without spin–orbit coupling, which would split In 5p and Ir 5d.", "The remaining notes are on the crystal's structure and ground state.", "Without a U, r²SCAN can turn an insulating oxide or halide with moments into a metal.", "The magnetic orders were compared without spin–orbit coupling, which is strong on Ir, and can change which is lowest.", "r²SCAN can give a metal moments that are too large, or that the real one lacks, and can choose the wrong order."], "caution": "The crystal's structure or ground state is in some doubt; see the notes after the results.", "structure": {"cell": {"a": 5.391, "c": 9.562}, "sites": [["Ca", "2b", 0, 0, 0], ["In", "2c", "1/3", "2/3", 0.25], ["Ir", "2d", "2/3", "1/3", 0.25], ["O", "12i", 0.0361, 0.3825, 0.638]], "relaxed_in": "r²SCAN", "starting_structure": "a calculated one from the Alexandria database"}, "values": {"filled_shells": {"In 5s": {"electrons_per_atom": 0.5, "centre_eV": -4.87, "lower_mark_eV": -7.0, "upper_mark_eV": -2.5}, "In 5p": {"electrons_per_atom": 0.6, "centre_eV": -3.78, "lower_mark_eV": -6.6, "upper_mark_eV": -1.4}, "Ir 5d": {"electrons_per_atom": 5.8, "centre_eV": -5.57, "lower_mark_eV": -6.8, "upper_mark_eV": -1.1}, "O 2p": {"electrons_per_atom": 4.9, "centre_eV": -2.76, "lower_mark_eV": -6.1, "upper_mark_eV": -0.9}}, "states_at_the_fermi_level_per_eV_per_atom": 0.37, "mean_states_per_eV_per_atom_in_ranges_from_the_fermi_level": {"−1.5 to 0 eV": 0.64, "−0.3 to 0 eV": 0.37, "0 to 0.3 eV": 0.36, "0 to 1.5 eV": 0.3}, "shares_at_the_fermi_level_percent": {"O 2p": 62, "Ir 5d": 33, "Ca 3d": 1, "In 5p": 1, "the rest": 2}, "states_at_the_fermi_level_per_eV_per_atom_of_its_element": {"Ca 3d": 0.035, "In 5s": 0.015, "In 5p": 0.035, "Ir 5d": 1.09, "O 2p": 0.34}}, "ground_state": {"method": "r²SCAN", "program": "our DFT code", "energy_above_hull_meV_per_atom": 120, "magnetic_order": "ferromagnetic"}, "notes_on_the_results": {"notes": ["Within 1.5 eV of the Fermi level the density of states, per eV and atom and averaged over about 0.1 eV, is highest (1.12) at −1.20 eV. It stays above half of that from −2.48 to −0.63 eV, which reaches beyond those 1.5 eV. Within 1.5 eV of the Fermi level it is lowest (0.000) at the upper end of that range.", "The remaining notes are on the crystal's structure and ground state.", "The Ir ions lie on a symmetry axis and, by a rough count from the net moment, may have their d level partly filled. Uniform strains that split it led to no clearly lower state, but no run started from a Jahn–Teller distortion that alternates from ion to ion. So r²SCAN could have missed a gap that needs such a distortion, or an order of the orbitals or charges."]}, "run_times": {"this_property": ["Our DFT code, r²SCAN single point with density of states, 2 runs (18 atoms, 256 k-points, 1,372-point k-mesh for the density of states, spin-polarised): 56 to 67 s each on 16 vCPUs (AMD EPYC).", "Of these, the runs added for the analysis of the shells (methods run: r²SCAN) used 15 vCPU-minutes.", "Of these, the runs added for the analysis of the Fermi level (methods run: r²SCAN) used 18 vCPU-minutes.", "A calculation may also rest on runs that weren't added for it."]}}